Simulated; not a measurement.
{"formula": "YPt2Si2", "space_group": "I4/mmm", "property": "electric field gradients and quadrupole couplings", "method": {"name": "r²SCAN", "program": "dft", "known_error": "These runs use's own PAW data, which differ from the ground state's."}, "notes": ["The gradients are for atoms at rest. Vzz is the tensor's principal value of largest size.", "Spin–orbit coupling is left out, which can move the gradients at and beside Pt. In our tests it moved some heavy elements' by next to nothing, and Bi's in Bi₂Se₃ by over half.", "We haven't compared a gradient at Pt with measurement, so the known error doesn't cover it.", "The remaining notes are on the crystal's structure and ground state.", "A real form can lie above another if it is made at high pressure or temperature. DFT can also misrank two forms, as r²SCAN puts rutile above anatase, and hcp Co above bcc."], "caution": "Some of these results are doubtful; see the notes after them.", "structure": {"cell": {"a": 4.172, "c": 9.828}, "sites": [["Y", "2a", 0, 0, 0], ["Pt", "4d", 0, 0.5, 0.25], ["Si", "4e", 0, 0, 0.3814]], "relaxed_in": "r²SCAN", "starting_structure": "a calculated one from the Materials Project"}, "values": {"sites": {"Y": {"Vzz_1e21_V_per_m2": -1.17, "asymmetry": 0.0}, "Pt": {"Vzz_1e21_V_per_m2": -3.74, "asymmetry": 0.0, "Vzz_axis": "along c"}, "Si": {"Vzz_1e21_V_per_m2": 0.22, "asymmetry": 0.0}}}, "ground_state": {"method": "r²SCAN", "program": "dft", "energy_above_hull_meV_per_atom": 73, "magnetic_order": "none"}, "notes_on_the_results": {"notes": ["By Löwdin's projections in the DFT code, Pt's d orbitals hold 9.02 electrons, and dxy + dx²−y² − (dxz + dyz)/2 − dz² is +0.01, with z along the axis of Vzz. These counts move charge from anions to cations, so they compare only between sites with like neighbours, and to about 0.03 electron. A positive imbalance makes Vzz more positive, but uneven p orbitals, which aren't counted, often outweigh it.", "The gradient at Pt is what is left of large parts that cancel.", "At Y and Si, a coarser mesh of k-points may change the gradient by up to a quarter, or by 0.04 × 10²¹ V/m² where it is small.", "The remaining notes are on the crystal's structure and ground state.", "The crystal lies 73 meV per atom above another structure of this formula, one from the Materials Project in space group P4/nmm."]}, "run_times": {"this_property": ["r²SCAN single point with electric field gradients (5 atoms, 4,800 k-points): 42 s on 4 vCPUs (Intel Xeon).", "r²SCAN single point with electric field gradients on a coarser k-mesh as a check (5 atoms, 2,025 k-points): 13 s on 4 vCPUs (Intel Xeon).", "r²SCAN single point (5 atoms, 1,125 k-points): 10 s on 4 vCPUs (AMD EPYC).", "Together these used 4.3 vCPU-minutes."]}}